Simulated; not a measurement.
{"formula": "La4TeS3", "space_group": "P6_3/mmc", "property": "Bader charges", "method": {"name": "r²SCAN+rVV10, with Bader's analysis of the density", "program": "our DFT code", "known_error": "In our tests on over 100 crystals, our DFT code's and VASP's mean charges of an element differed by 0.01 e in the median, and by about 0.3 e at most, in perchlorates, where our DFT code's match a calculation with all the electrons."}, "notes": ["Sites are numbered by element in the order of the structure's list, and are given only where an element's atoms differ by 0.05 e or more.", "A Bader charge is not an oxidation state: in a salt it's usually smaller, and in an alloy it also counts how the atoms share the space.", "Our own script averages the atoms' charges, and gives any maximum of the density on a bond between two like atoms of a non-metal or metalloid to those atoms.", "Electrons between the atoms, as in an electride, count as an atom's unless the density has a maximum there.", "The values leave out spin–orbit coupling."], "structure": {"cell": {"a": 4.211, "c": 28.429}, "sites": [["La", "4e", 0, 0, 0.1733], ["La", "4f", "1/3", "2/3", 0.0605], ["Te", "2c", "1/3", "2/3", 0.25], ["S", "2a", 0, 0, 0], ["S", "4f", "1/3", "2/3", 0.6169]], "relaxed_in": "r²SCAN+rVV10", "starting_structure": "a calculated one from the Alexandria database"}, "values": {"mean_charges_e": {"La": 1.54, "Te": -1.35, "S": -1.6}, "charges_of_unlike_sites_e": {"La1": 1.49, "La2": 1.58, "S1": -1.54, "S2": -1.63}, "mean_basin_volumes_Å3": {"La": 23.3, "Te": 40.6, "S": 28.2}}, "ground_state": {"method": "r²SCAN+rVV10", "program": "our DFT code", "energy_above_hull_meV_per_atom": 12, "magnetic_order": "none"}, "run_times": {"this_property": ["Our DFT code, r²SCAN+rVV10 single point with Bader charges (16 atoms, 288 k-points): 18 s on 16 vCPUs (AMD EPYC)."]}}